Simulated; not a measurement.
{"property": "capture of carriers at a defect's level", "host": "β-Ga₂O₃", "formula": "Ga2O3", "space_group": "C2/m", "defect": "Mg on a site of Ga next to Zn on a site of Ga", "symbol": "Mg_Ga–Zn_Ga", "level": "(0/-1)", "lies_on": "site 1 of Ga's 2 kinds (4 O at a mean 1.84 Å in the crystal) and site 2 of Ga's 2 kinds (6 O at a mean 2.00 Å in the crystal)", "series": ["Capture at the levels of Mg_Ga–Zn_Ga in β-Ga₂O₃", "Capture at the (0/-1) level of Mg_Ga in β-Ga₂O₃, alone and with a neighbouring defect", "Capture at the (0/-1) level of Zn_Ga in β-Ga₂O₃, alone and with a neighbouring defect"], "method": "Every value is calculated by DFT, and not measured, in our plane-wave PAW DFT code. Each is under its method's name: the screened hybrid HSE06; DD-r²SCAN, which is r²SCAN with a share of 1/ε∞ = 0.265 of unscreened exact exchange; the middle-range hybrid HISS; or plain r²SCAN, whose gap is too narrow. The cell has 170 sites, on r²SCAN's lattice, with one mean-value k-point and smooth cutoffs centred on 510 eV (HSE06 and HISS) and 540 eV (DD-r²SCAN and r²SCAN). Each charge's start came from a search of many sites, shapes and spins in r²SCAN and HSE06, on an earlier build. HSE06 relaxed those starts. To find two states that a downhill path joins, one charge's structure is then given the other charge and relaxed. Each method relaxed both states at those spins, and followed each along the line through the minima, with closed shells kept unpolarised. Lower electronic states were searched for at both minima's structures, and not at the other points. The points take a looser SCF tolerance than the default, which moved a test's energy by under 0.2 meV. Where the carrier leaves its orbital on the defect, the difference of the two curves is extended as a straight line. Levels have Kumagai and Oba's correction (Phys. Rev. B 89, 195205), and count from that method's own band edges. The ions beyond the cell are added, as a second vibration that a point charge displaces, to the relaxation energies, Huang–Rhys factors, light, barriers and cross-sections. Cross-sections follow Alkauskas, Yan and Van de Walle (Phys. Rev. B 90, 075202), on each method's anharmonic curves. All take HSE06's electron–phonon coupling with the bands within 26 meV of the edge, uncorrected for the cell's charge, and a point charge's Sommerfeld factor at HSE06's harmonic mean mass. That analysis is by our own code. There is no spin–orbit coupling, dispersion term, vibrational entropy or narrowing of the gap by vibrations.", "lab_check": {"result": "This kind missed most of the marks that were set before it was compared with measurements. Only its levels passed. The figures are HSE06's, mostly for Si, Ge and GaN, and no gate oxide or silicon nitride was checked.", "levels": "Passed in HSE06 and DD-r²SCAN, and missed in the other two. 55 of 57 were found, and missed by 0.13 eV on average (10% of the gap), and by up to 0.67. DD-r²SCAN's missed by 0.13, HISS's by 0.18 and r²SCAN's by 0.28. Differences within a host missed by 0.14 eV, which is 90% of their mean size, though those over 0.2 eV had the right sign in 93% of pairs. The only three in oxides (Ga₂O₃ and ZnO) were all about 0.4 eV too shallow (34 to 71% of their depth). HSE06's gaps of GaN and AlN are 8% too narrow, and the other hybrids' 5 to 16% too wide. Oxides' gaps may be further off.", "relaxation_energies": "Missed. 20 were too large by 0.17 eV on average (53% of the measured mean), as an offset and not a factor, and the other hybrids' were larger still. In GaN about 0.07 eV of that comes from how the measured ones are defined. Changes within a host were good to 28%, and those over 0.1 eV had the right sign in 96% of pairs. Ten phonon energies were 37% too low, largely as they leave out the ions beyond the cell.", "light": "Missed. All 16 energies were too low, by 0.45 eV on average (17%; DD-r²SCAN's missed by 12% and HISS's by 11%) and by up to 1.3 in ZnO, though changes over 0.2 eV within a host all had the right sign. Ten widths in GaN were within 11% on average, but their order was unreliable.", "cross_sections": "Missed badly. 30 of 44 got a value. The 16 that release under three times their relaxation energy were off by a median factor of 10, and by up to 10⁵. The other 14 were off by a median factor of about 6,000, and by up to 10¹⁰ or more, nearly all too low, as were all 7 at attractive centres.", "barriers": "Missed. The cross-sections' own had a value for only 11, which missed by 0.02 eV on average, or as much as their size. Of the 16 classical barriers on the curves, 8 were under 0.1 eV, and the rest were 0.12 to 2.3 eV. So a high barrier or a small cross-section here doesn't show that the real capture is slow."}, "known_error": "A random sample, of 69 levels of 25 defects, was repeated in HSE06 in a cell about twice as large, at one k-point. In gaps over 2 eV the levels moved by 0.3% of the gap on average, the relaxation energies by 1.5% of their mean and the barriers by 5% of theirs. In narrower gaps those were 1.3%, 7% and 27%, the last mostly in a few cases. Cross-sections typically moved under twofold, but at worst by over 10⁵ (in Ge). By the later, fuller set of those repeats, about one in nine distances between the minima, and one in seven Huang–Rhys factors, moved by 10% or more. Searching 26 crossings in all coordinates changed their barriers by about 20% of their mean, and lowered 5 by over 0.1 eV. In a small cell, VASP's HSE06 repeated 172 sums of the two relaxation energies to 0.3% of their mean in the wider gaps, and to 0.5% in the narrower. In one more it ended in another electronic state, and was 55% higher. A barrier that rests on an extended curve is rough. Searching 61 defects again, with three times the random moves, found a lower state at 7 of their 183 stable charges (4%).", "definitions": "Q is the mass-weighted distance along the straight line from the higher charge's minimum (x = 0) to the lower's (x = 1). A charge's relaxation energy is its energy at the other's structure above its own minimum. Its phonon energy is from the cell's curvature along Q about that minimum, and its Huang–Rhys factor counts the phonons in its relaxation. A barrier on the curves is the least classical energy at which the two states meet, with the carrier at its band's edge. Tunnelling or a crossing off the line can make a real activation energy far lower, and a repulsive centre's field adds to it. Marcus's is (released − λ)²/4λ, for the mean relaxation energy λ, where the two are within twofold. A capture is inverted if it releases more than the final charge's relaxation energy. Light's energies are vertical ones, between the level and that band's edge. They're given where they lie in the gap and both charges keep the carrier on the defect, and don't show that it glows. A width is at half height, for a Gaussian. It takes one vibration along the line for all those in the cell, and so is narrower than they would give wherever soft and stiff ones both take part. A cross-section is for direct capture by many phonons alone, into one final structure, and is the coefficient over √(3kT/m), with the density-of-states mass. It leaves out capture through excited or hydrogen-like states, other vibrations, Auger capture and light, so a real one can be far larger. The carrier is taken to be in its band, though many oxides trap holes by themselves. A host's atom between the sites, with an empty site beside it, has sometimes just swung aside by about 1 Å, with its bonds whole. A small v is a vacancy.", "notes_with_values_in_HSE06_unless_they_name_another_method": ["In this host HSE06 traps a hole with no defect, about 0.24 eV from its band's edge. So a defect binds one only by as much as its level is deeper than that.", "Some of these results are doubtful; see the notes after them."], "band_gap_eV": {"HSE06": 4.21, "DD-r²SCAN": 5.54, "HISS": 5.39, "r²SCAN": 3.02}, "level_above_valence_band_eV": {"HSE06": 0.99, "DD-r²SCAN": 1.74, "HISS": 1.54, "r²SCAN": 0.34}, "distance_between_the_minima_u½Å": {"HSE06": 2.46, "DD-r²SCAN": 2.72, "HISS": 2.84, "r²SCAN": 1.82}, "longest_move_of_an_atom_Å": {"HSE06": 0.24, "DD-r²SCAN": 0.2, "HISS": 0.19, "r²SCAN": 0.18}, "part_of_each_relaxation_energy_from_ions_beyond_the_cell_eV": 0.3, "states": [{"charge": 0, "net_spin_μB": 2, "structure_in_HSE06": "One Mg lies on a 6-fold site of Ga, with 6 O at 2.01 to 2.13 Å. One Zn lies on a 4-fold site of Ga, with 4 O at 1.86 to 2.01 Å. Those two atoms are 3.59 Å apart.", "relaxation_is_a_rough_one_from_an_extended_curve_in": "r²SCAN", "relaxation_energy_eV": {"HSE06": 0.94, "DD-r²SCAN": 1.19, "HISS": 1.28, "r²SCAN": 0.55}, "phonon_energy_meV": {"HSE06": 33, "DD-r²SCAN": 32, "HISS": 32, "r²SCAN": 26}, "Huang_Rhys_factor": {"HSE06": 23.0, "DD-r²SCAN": 32.0, "HISS": 35.0, "r²SCAN": 13.0}}, {"charge": -1, "net_spin_μB": 1, "structure_in_HSE06": "One Mg lies on a 6-fold site of Ga, with 6 O at 2.01 to 2.14 Å. One Zn lies on a 4-fold site of Ga, with 4 O at 1.89 to 1.99 Å. Those two atoms are 3.54 Å apart.", "relaxation_energy_eV": {"HSE06": 1.34, "DD-r²SCAN": 1.44, "HISS": 1.5, "r²SCAN": 0.8}, "phonon_energy_meV": {"HSE06": 38, "DD-r²SCAN": 38, "HISS": 38, "r²SCAN": 38}, "Huang_Rhys_factor": {"HSE06": 31.0, "DD-r²SCAN": 34.0, "HISS": 36.0, "r²SCAN": 17.0}}], "electron_capture": {"reaction": "Mg_Ga–Zn_Ga(0) + e⁻ → Mg_Ga–Zn_Ga(-1)", "centre": "neutral", "energy_released_eV": {"HSE06": 3.22, "DD-r²SCAN": 3.8, "HISS": 3.85, "r²SCAN": 2.68}, "barrier_rests_on_an_extended_curve_in": "HSE06, DD-r²SCAN, HISS and r²SCAN", "Marcus's_barrier_eV": {"HSE06": 0.94, "DD-r²SCAN": 1.18, "HISS": 1.09, "r²SCAN": 1.48}, "emitted_light_eV": {"HSE06": 1.87, "DD-r²SCAN": 2.36, "HISS": 2.35, "r²SCAN": 1.88}, "its_width_at_0_K_eV": {"HSE06": 0.61, "DD-r²SCAN": 0.6, "HISS": 0.61, "r²SCAN": 0.49}, "absorbed_light_that_frees_the_carrier_eV": {"HSE06": 4.16, "DD-r²SCAN": 4.99, "HISS": 5.13}, "doubts_on_the_cross_section": "The coupling along the line is very weak, as it is where symmetry forbids it, so other vibrations, or a band just past the edge, may carry the capture.", "direct_multiphonon_cross_section_at_300_K_cm²": {"HSE06": 3.2e-24, "DD-r²SCAN": "under 1e-24", "HISS": "under 1e-24", "r²SCAN": "under 1e-24"}, "in_HSE06": {"coupling_eV_per_u½Å": 0.0008, "coupling_taken_at": "Mg_Ga–Zn_Ga(-1)", "Sommerfeld_factor_at_300_K": 1.0, "coefficient_at_300_K_cm³_per_s": 7.1e-17, "cross_section_cm²": {"150 K": "under 1e-24", "450 K": 4.2e-23}, "its_activation_energy_near_300_K_eV": 0.15}}, "hole_capture": {"reaction": "Mg_Ga–Zn_Ga(-1) + h⁺ → Mg_Ga–Zn_Ga(0)", "centre": "attractive", "energy_released_eV": {"HSE06": 0.99, "DD-r²SCAN": 1.74, "HISS": 1.54, "r²SCAN": 0.34}, "barrier_rests_on_an_extended_curve_in": "HSE06, DD-r²SCAN, HISS and r²SCAN", "barrier_on_the_curves_eV": {"HSE06": 0.0, "DD-r²SCAN": 0.09, "HISS": 0.02, "r²SCAN": 0.02}, "Marcus's_barrier_eV": {"HSE06": 0.01, "DD-r²SCAN": 0.03, "HISS": 0.0, "r²SCAN": 0.04}, "emitted_light_eV": {"DD-r²SCAN": 0.55, "HISS": 0.26}, "absorbed_light_that_frees_the_carrier_eV": {"HSE06": 2.33, "DD-r²SCAN": 3.18, "HISS": 3.04, "r²SCAN": 1.14}, "doubts_on_the_cross_section": "A value over 1.1e-14 cm² passes what s-wave scattering allows at 300 K, so it only shows that the capture is very fast.", "direct_multiphonon_cross_section_at_300_K_cm²": {"HSE06": 4e-13, "DD-r²SCAN": 5e-14, "HISS": 2.8e-13, "r²SCAN": 1.1e-13}, "its_range_among_the_hybrids_in_decades": 0.9, "in_HSE06": {"coupling_eV_per_u½Å": 0.021, "coupling_taken_at": "Mg_Ga–Zn_Ga(0)", "Sommerfeld_factor_at_300_K": 28.0, "coefficient_at_300_K_cm³_per_s": 2.4e-06, "cross_section_cm²": {"150 K": 8.4e-13, "450 K": 2.4e-13}, "its_activation_energy_near_300_K_eV": -0.03}}, "agreement_between_methods": {"the_level_lies": {"in the gap's lower half": "HSE06, DD-r²SCAN, HISS and r²SCAN"}, "the_lower_barrier_on_the_curves_is": {"the hole's": "HSE06, DD-r²SCAN, HISS and r²SCAN"}, "the_electron's_capture_is": {"inverted": "HSE06, DD-r²SCAN, HISS and r²SCAN"}, "the_hole's_capture_is": {"inverted": "HSE06, DD-r²SCAN and HISS", "not inverted": "r²SCAN"}, "range_of_λ_among_the_hybrids_as_percent_of_its_mean": 19}, "atoms_in_HSE06": {"orbital_that_takes_the_carrier": "By Löwdin's projections at x = 0.5 and one k-point, which can make like atoms differ, it has 62% on O4 (mostly p) and 16% on O10 (mostly p), and 3% on the half of the atoms that is furthest from the defect.", "bonds_and_near_distances_that_change_most_Å_from_0_to_-1": ["O4–O10 2.42 → 2.81", "Ga1–O4 2.057 → 1.887", "Ga2–O4 1.905 → 1.801", "O4–Zn1 2.008 → 1.912", "Ga1–O11 1.959 → 2.035", "O10–Ga3 2.003 → 1.940", "O12–Ga1 2.088 → 2.138"], "columns": "atom | place at x = 0, in Å from the defect's middle | move to x = 1, in Å | moments at x = 0 and 1, in μB | Bader charges likewise", "nearest_atoms": ["Mg1 | -1.59 -0.76 -0.34 | -0.01 0.00 0.00 | 0.01 0.01 | 1.75 1.75", "Zn1 | 1.59 0.76 0.34 | -0.10 0.07 -0.01 | 0.03 0.02 | 1.36 1.35", "O1 | 1.88 0.77 2.17 | 0.02 -0.01 0.00 | 0.02 0.01 | -1.32 -1.33", "O2 | 2.85 0.76 -1.08 | -0.03 0.00 0.00 | 0.00 0.00 | -1.33 -1.33", "O3 | 0.47 -0.81 -0.08 | -0.01 -0.01 0.02 | 0.75 0.76 | -0.86 -0.85", "O4 | 0.44 2.33 -0.15 | -0.07 0.01 0.14 | 0.69 0.00 | -0.87 -1.33", "O5 | -1.86 -2.34 0.87 | -0.01 0.00 0.00 | 0.01 0.01 | -1.40 -1.40", "O6 | -1.81 0.84 0.86 | -0.08 -0.02 0.02 | 0.03 0.01 | -1.39 -1.40", "O7 | -3.48 -0.75 -1.06 | 0.00 -0.01 0.00 | 0.00 0.00 | -1.40 -1.40", "O8 | -1.36 -2.35 -1.74 | 0.00 -0.01 0.00 | 0.00 0.00 | -1.39 -1.39", "O9 | -1.40 0.83 -1.75 | 0.03 -0.01 0.00 | 0.00 0.00 | -1.38 -1.39", "Ga1 | -1.61 2.27 -0.34 | 0.11 -0.01 0.05 | 0.01 0.00 | 2.05 2.04", "Ga2 | 1.47 3.87 0.31 | -0.09 -0.07 0.00 | 0.01 0.00 | 1.97 1.97", "O10 | 0.95 2.29 -2.51 | 0.05 -0.01 -0.24 | 0.20 0.00 | -1.23 -1.34", "Ga3 | 2.95 2.26 -2.39 | -0.04 0.00 -0.01 | 0.00 0.00 | 2.05 2.05", "O11 | -3.45 2.31 -1.00 | 0.05 0.00 0.00 | 0.00 0.00 | -1.35 -1.35", "O12 | -1.37 3.82 -1.73 | 0.02 0.02 -0.01 | 0.00 0.00 | -1.34 -1.35"]}, "curves_in_HSE06": {"columns": "x | Q in u½Å | the cell's energy in eV above its own minimum, of Mg_Ga–Zn_Ga(0) | of Mg_Ga–Zn_Ga(-1). Brackets mark a point that the curve leaves out, as one charge's electrons are changing their state there or before it, and a dash one that wasn't obtained.", "points": ["-1.62 | -3.98 | 2.636 | –", "-1.23 | -3.03 | 1.428 | –", "-0.83 | -2.05 | 0.620 | –", "-0.43 | -1.05 | 0.155 | (1.597)", "0.00 | 0.00 | 0.000 | 1.046", "0.25 | 0.62 | 0.049 | 0.589", "0.50 | 1.23 | 0.187 | 0.262", "0.75 | 1.85 | 0.398 | 0.066", "1.00 | 2.46 | 0.648 | 0.000", "1.37 | 3.36 | (0.907) | 0.143", "1.75 | 4.30 | – | 0.607", "2.13 | 5.24 | – | 1.410", "2.52 | 6.20 | – | 2.613"]}, "host_crystal": {"primitive_cell_Å": ["0.0000 3.0398 0.0000", "-1.3888 0.0000 5.6410", "6.1283 -1.5199 0.0022"], "supercell_matrix": [[-2, -2, -1], [-4, 1, 0], [1, -1, -2]], "nearest_image_Å": 12.6, "means_over_directions_in_r²SCAN": {"optical_permittivity": 3.78, "static_permittivity": 11.0, "mean_longitudinal_optical_phonon_meV": 80}, "masses_of_one_band_and_valley_in_HSE06": {"electron": {"density_of_states": 0.27, "harmonic_mean": 0.27}, "hole": {"density_of_states": 3.7, "harmonic_mean": 3.6}}}, "notes_on_the_results": {"notes_with_values_in_HSE06_unless_they_name_another_method": ["In the search for starts Mg_Ga–Zn_Ga(0) had another spin within 0.1 eV, so its spin is undecided."]}, "run_times": ["HSE06 relaxation and search for lower electronic states in our DFT code, 3 runs (170 atoms): 26 to 44 s each on one H100.", "HSE06 in our DFT code: both charges' relaxations, the points of both curves, and the searches for lower electronic states (170 atoms): 214 s on one H100.", "HSE06 relaxation of the perfect supercell, and band edges in the primitive cell, in our DFT code (170 atoms): 19 s on one H200.", "HSE06 electron–phonon couplings with the band edges in our DFT code (170 atoms): 198 s on one H100.", "DD-r²SCAN in our DFT code: both charges' relaxations, the points of both curves, and the searches for lower electronic states (170 atoms): 325 s on one H100.", "DD-r²SCAN relaxation of the perfect supercell, and band edges in the primitive cell, in our DFT code (170 atoms): 17 s on one H200.", "HISS in our DFT code: both charges' relaxations, the points of both curves, and the searches for lower electronic states (170 atoms): 319 s on one H100.", "HISS relaxation of the perfect supercell, and band edges in the primitive cell, in our DFT code (170 atoms): 51 s on one H200.", "r²SCAN in our DFT code: both charges' relaxations, the points of both curves, and the searches for lower electronic states (170 atoms): 1,337 s on 32 vCPUs (AMD EPYC 9755).", "r²SCAN relaxation of the perfect supercell, and band edges in the primitive cell, in our DFT code (170 atoms): 20 s on 32 vCPUs (AMD EPYC)."]}